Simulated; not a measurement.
{"formula": "AgAlSe2", "space_group": "P3m1", "property": "elastic stiffness", "method": {"name": "r²SCAN, from the stresses under strains of about 1% with the atoms relaxed, at 0 K", "program": "dft", "known_error": "In our tests of r²SCAN on semiconductors and insulators without moments, the bulk modulus was typically 6% from the measured one (167 crystals), and the shear modulus 4%, mostly too high (57)."}, "notes": ["The constants are the independent ones, in Voigt's notation, with x along a and y in the plane of a and b.", "The first three moduli are a polycrystal's, as Hill's means of Reuss's and Voigt's bounds, and they give the sound speeds and the Debye temperature. The hydrostatic bulk modulus is a single crystal's, in the limit of zero pressure. The minimum conductivity is Cahill's estimate of what vibrations alone would carry in the same solid fully disordered, at high temperature, and isn't the crystal's.", "An elastically stable crystal can still have unstable vibrations.", "The remaining notes are on the crystal's structure and ground state.", "r²SCAN puts Cu's and Ag's filled d levels too high, so such a compound's gap is typically 0.6 to 1.1 eV too narrow, and can close."], "values": {"bulk_modulus_GPa": 69.8, "shear_modulus_GPa": 24.9, "young_modulus_GPa": 66.7, "poisson_ratio": 0.34, "elastically_stable": true, "elastic_constants_GPa": {"C11": 108, "C12": 46.1, "C13": 42.9, "C33": 155, "C44": 14.6, "C14": -3.9}, "density_g_per_cm3": 5.68, "hydrostatic_bulk_modulus_GPa": 69.0, "bulk_modulus_bounds_GPa": [69.0, 70.5], "shear_modulus_bounds_GPa": [21.8, 28.0], "universal_anisotropy_index": 1.4, "bulk_over_shear_modulus": 2.8, "young_moduli_along_x_y_z_GPa": [81.9, 81.9, 131], "linear_compressibilities_along_x_y_z_per_TPa": [5.55, 5.55, 3.38], "longitudinal_sound_speed_km_per_s": 4.26, "transverse_sound_speed_km_per_s": 2.09, "mean_sound_speed_km_per_s": 2.35, "debye_temperature_K": 252, "minimum_lattice_thermal_conductivity_W_per_m_K": 0.61}, "measured": ["Measured on AgAlSe2 (chalcopyrite, I-42d): density 5.07 g/cm³ (X-ray)."], "structure": {"cell": {"a": 3.724, "c": 7.131}, "sites": [["Ag", "1a", 0, 0, 0], ["Al", "1b", "1/3", "2/3", 0.4596], ["Se", "1a", 0, 0, 0.6438], ["Se", "1c", "2/3", "1/3", 0.2499]], "relaxed_in": "r²SCAN", "starting_structure": "a calculated one from the Alexandria database"}, "ground_state": {"method": "r²SCAN", "program": "dft", "energy_above_hull_meV_per_atom": 96, "magnetic_order": "none"}, "notes_on_the_results": {"notes": ["The remaining notes are on the crystal's structure and ground state.", "The crystal lies 96 meV per atom above another structure of this formula, a measured one (COD 1509160) in space group I-42d."]}, "run_times": {"this_property": ["r²SCAN relaxation in a fixed cell for the elastic constants, 5 runs (4 atoms, 243 k-points): from 9 s (3 steps) to 24 s (5 steps) on 4 vCPUs (AMD EPYC), summing to 97 s."]}}